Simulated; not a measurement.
{"formula": "W3Te2Se4", "space_group": "P-6m2", "property": "point defect", "of": {"defect": "Te vacancy"}, "method": {"name": "r²SCAN+rVV10 supercell at one k-point, searched from several starting structures in PBEsol, corrected for its size, and set against HSE06's band edges", "program": "VASP 6.6.1, with our DFT code for the band edges and the permittivity, and pydefect 0.10.1 for the correction", "known_error": "Seven anion vacancies' levels were 0.6 eV from measured ones on average; formation energies were 0.5 eV off for Schottky and Frenkel pairs, nearly all in halides, and a like calculation of neutral oxygen vacancies was 0.8 eV off."}, "notes": ["Charges from +2 to −2 were calculated, in a supercell of 81 atoms whose images lie 10.1 Å apart. There, at one mean-value k-point, away from Γ, VASP relaxed nine defect structures with PBEsol, and then, with r²SCAN+rVV10, the best at each charge that the defect held. A relaxation stops, often at its first step in the second functional, once it is predicted to gain under 4 meV more in the first or 8 meV in the second, and that gain is counted. One that runs out of steps may have up to 50 meV left. The size correction (after Kumagai and Oba) uses a static permittivity of 6.0 to 16.1 by axis.", "The remaining notes are on the crystal's structure and ground state.", "Without spin–orbit coupling, a narrow gap in r²SCAN+rVV10 of a compound of Sb, Te, Hg or Tl can be too wide as well as too narrow.", "With spin–orbit coupling a gap in r²SCAN+rVV10 is usually too narrow, so it needn't be nearer the real one than the gap without."], "caution": "Some of these results are doubtful; see the notes after them.", "values": {"host_band_gap_eV": 1.09, "stable_charges": [0], "transition_levels": [], "formation_energy_with_fermi_level_at_valence_band_top_eV": {"+1": 1.75, "0": 1.58, "-1": 2.77, "-2": 4.05}, "formation_energy_with_fermi_level_in_mid_gap_eV": 1.58, "growth_for_these_energies": {"favours_the_defect": "most", "chemical_potentials_from_elements_at_0_K_eV": {"Te": -0.17}, "in_equilibrium_with": ["the phases into which the crystal would decompose, in its place", "elemental W", "solid WTe₂ from the Materials Project"]}, "opposite_growth": {"chemical_potentials_from_elements_at_0_K_eV": {"Te": 0.0}, "in_equilibrium_with": ["the phases into which the crystal would decompose, in its place", "elemental Te"], "adds_to_formation_energy_eV": 0.17}}, "structure": {"cell": {"a": 3.373, "c": 20.91}, "sites": [["W", "1a", 0, 0, 0], ["W", "2h", "1/3", "2/3", 0.3295], ["Te", "2h", "1/3", "2/3", 0.0893], ["Se", "2g", 0, 0, 0.251], ["Se", "2g", 0, 0, 0.4079]], "relaxed_in": "r²SCAN+rVV10", "starting_structure": "a calculated one from the Alexandria database"}, "ground_state": {"method": "r²SCAN+rVV10", "program": "our DFT code", "energy_above_hull_meV_per_atom": 50, "magnetic_order": "none"}, "notes_on_the_results": {"notes": ["Aligned by the mean electrostatic potential, HSE06's valence-band top lies 0.15 eV below r²SCAN+rVV10's, and its conduction-band bottom 0.14 eV above r²SCAN+rVV10's, whose gap is 0.80 eV with the supercell's settings. These values leave out spin–orbit coupling, which narrows the ground state's gap by 0.24 eV. Unless it is said below, a deep level stays put while those edges move, so its depth changes by that edge's shift.", "The defect is neutral at every Fermi level, with no level in the gap. No positive state was found to be stable in the gap (though the crossing (+1/0) lies only 0.16 eV inside the valence band). No negative state was found to be stable in the gap (though the crossing (0/−1) lies only 0.10 eV inside the conduction band).", "At a charge of 0, its 3 nearest W (at first 2.70 Å away) move about 0.1 Å inwards.", "These energies put the crystal 50 meV per atom above its competing phases of other formulas, so it is taken as level with them, which narrows the chemical potentials' range or fixes them.", "At a charge of +1 and −2, where it isn't stable, the last carriers may be the band's own, which only so small a cell holds near the defect."]}, "run_times": {"this_property": ["Our DFT code, r²SCAN single point, 2 runs (9 atoms): 12 s (98 k-points) and 16 s (242 k-points) on 4 vCPUs (AMD EPYC).", "Our DFT code, r²SCAN single point with band energies, 2 runs (9 atoms, 98 k-points): 12 s (bands at 6 k-points) and 16 s (bands at 39 k-points) on 4 vCPUs (AMD EPYC).", "Our DFT code, HSE06 single point with band energies (9 atoms, 128 k-points, bands at 3 k-points): 1.8 min on 16 vCPUs (AMD EPYC).", "Our DFT code, r²SCAN single point with band energies (9 atoms, 162 k-points, bands at 4 k-points): 12 s on 4 vCPUs (AMD EPYC).", "Our DFT code, r²SCAN DFPT Γ-point phonons, permittivity and Born charges with their ground state (9 atoms, 242 k-points, further k-points of its own for the field's response): 75 s on 16 vCPUs (AMD EPYC).", "pydefect, finite-size charge corrections, 11 runs: 3 s each on 4 vCPUs (AMD EPYC), summing to 33 s.", "Its runs, timed or not, include those on the perfect crystal, and any on an element, but not those behind its hull of competing phases."]}}